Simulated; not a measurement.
{"formula": "Ta3NbRu", "space_group": "C2/m", "property": "electric field gradients and quadrupole couplings", "method": {"name": "r²SCAN", "program": "dft", "known_error": "In our tests on 74 crystals, 83 quadrupole couplings of various elements lay typically 10% from the measured ones, and within 25% four times in five, though small ones can be far off."}, "notes": ["The gradients are for atoms at rest. Vzz is the tensor's principal value of largest size. A coupling is the size of eQVzz/h, for the isotope's tabulated quadrupole moment Q (Stone, IAEA, INDC(NDS)-0833, 2021). A site's number counts its element's sites in the structure's order.", "Spin–orbit coupling is left out, which can move the gradients at and beside Ta. In our tests it moved some heavy elements' by next to nothing, and Bi's in Bi₂Se₃ by over half."], "caution": "Some of these results are doubtful; see the notes after them.", "values": {"sites": {"Ta1": {"Vzz_1e21_V_per_m2": 9.2, "asymmetry": 0.61, "isotope": "181Ta", "quadrupole_coupling_size_MHz": 705, "highest_NQR_line_MHz": 145}, "Ta2": {"Vzz_1e21_V_per_m2": 3.96, "asymmetry": 0.27, "isotope": "181Ta", "quadrupole_coupling_size_MHz": 303, "highest_NQR_line_MHz": 64.5}, "Ta3": {"Vzz_1e21_V_per_m2": -9.05, "asymmetry": 0.33, "isotope": "181Ta", "quadrupole_coupling_size_MHz": 694, "highest_NQR_line_MHz": 147}, "Nb": {"Vzz_1e21_V_per_m2": 4.78, "asymmetry": 0.24, "Vzz_axis": "at 47° to its shortest bond (to Nb)", "isotope": "93Nb", "quadrupole_coupling_size_MHz": 37.0, "highest_NQR_line_MHz": 6.13}, "Ru": {"Vzz_1e21_V_per_m2": -4.25, "asymmetry": 0.01, "isotope": "101Ru", "quadrupole_coupling_size_MHz": 47.2, "highest_NQR_line_MHz": 14.2}}}, "structure": {"cell": {"a": 9.764, "b": 4.565, "c": 7.911, "beta": 104.91}, "sites": [["Ta", "4i", 0.0565, 0, 0.3449], ["Ta", "4i", 0.2488, 0, 0.7558], ["Ta", "4i", 0.4408, 0, 0.1417], ["Nb", "4i", 0.3542, 0, 0.4526], ["Ru", "4i", 0.1555, 0, 0.0533]], "relaxed_in": "r²SCAN", "starting_structure": "a calculated one from the Alexandria database"}, "ground_state": {"method": "r²SCAN", "program": "dft", "energy_above_hull_meV_per_atom": 50, "magnetic_order": "none"}, "notes_on_the_results": {"notes": ["By Löwdin's projections, Nb's d orbitals hold 4.49 electrons, and dxy + dx²−y² − (dxz + dyz)/2 − dz² is 0.00, with z along the axis of Vzz. These counts move charge from anions to cations, so they compare only between sites with like neighbours, and to about 0.03 electron. A positive imbalance makes Vzz more positive, but uneven p orbitals, which aren't counted, often outweigh it.", "At Ta1, Ta2, Ta3 and Ru, a coarser mesh of k-points may change the gradient by up to a quarter, or by 0.04 × 10²¹ V/m² where it is small."]}, "run_times": {"this_property": ["r²SCAN single point with electric field gradients, 2 runs (10 atoms): 21 s (1,152 k-points) and 36 s (2,592 k-points) on 16 vCPUs (AMD EPYC).", "r²SCAN single point (10 atoms, 576 k-points): 17 s on 16 vCPUs (AMD EPYC).", "Together these used 20 vCPU-minutes."]}}